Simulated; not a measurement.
{"formula": "CuTa4Se8", "space_group": "P6_3/mmc", "property": "optical response and colour of a metal", "method": {"name": "r²SCAN", "program": "dft", "known_error": "In our tests on 21 metals, its reflectance near 633 nm missed the measured one by 4 percentage points in the median, but by 19 to 28 in copper, TiN and AuAl₂, and in an earlier test by 38 in VN."}, "notes": ["The spectrum is that of independent particles, without local fields or spin–orbit coupling. The free electrons' damping isn't calculated, but taken as 0.1 eV. The transitions between bands are smeared by 0.1 eV, and their lifetimes, which would smooth peaks and dips, are left out.", "A reflectance is a flat surface's at normal incidence, and the colour is that of its mirror reflection in daylight. They and ε are means over polarisations. The film is free-standing and has that mean ε, and the sunlight is AM1.5G. The sphere is far smaller than the wavelength, and a value for a range is a mean over photon energy.", "The lowest plasmon is taken as the first energy at which ε₁ rises through zero with an ε₂ under 2, or under 5 if that zero is sharp. The strongest peak of energy loss can lie far higher."], "values": {"unscreened_plasma_energy_of_free_electrons_eV": 2.03, "least_unscreened_plasma_energy_over_polarisations_eV": 0.89, "polarisation_of_plasmon_and_onset": "across c", "lowest_plasmon_eV": 1.15, "interband_onset_eV": null, "width_of_clear_window_above_plasmon_eV": 0.0, "reflectance_percent": {"450 nm": 36, "550 nm": 31, "633 nm": 30, "650 nm": 29}, "permittivity_at_633_nm": {"ε1": 11, "ε2": 3.5}, "interband_ε2": {"0.5 eV": 29, "0.75 eV": 13, "1 eV": 7.7, "1.25 eV": 4.2, "1.5 eV": 2.6, "2 eV": 3.6, "3 eV": 7.8, "5 eV": 12}, "colour_CIELAB": {"L*": 63, "a*": 0, "b*": -5, "C*": 5}, "sunlight_absorbed_by_an_opaque_piece_percent": 68, "daylight_through_a_10_nm_film_percent": 54, "width_of_hyperbolic_range_eV": 0.0, "absorption_of_a_small_sphere_in_water_um2_per_um3": {"400 to 700 nm": 5.6, "700 to 1350 nm": 7.0}, "mean_interband_ε2_from_800_to_2500_nm": 9.4}, "structure": {"cell": {"a": 6.962, "c": 12.885}, "sites": [["Cu", "2a", 0, 0, 0], ["Ta", "2b", 0, 0, 0.25], ["Ta", "6h", 0.4894, 0.9788, 0.25], ["Se", "4f", "1/3", "2/3", 0.1146], ["Se", "12k", 0.1694, 0.3388, 0.6241]], "relaxed_in": "r²SCAN", "starting_structure": "a guess, made by putting other elements into another crystal's structure, and relaxing or resizing it with learned potentials"}, "ground_state": {"method": "r²SCAN", "program": "dft", "energy_above_hull_meV_per_atom": 10, "magnetic_order": "none"}, "notes_on_the_results": {"notes": ["The free electrons' plasma energy is 2.03 eV (2.4 across c and 0.9 along c). The plasmon is given for light polarised across c, where the crystal conducts best. With the transitions between bands, the lowest plasmon lies at 1.15 eV, where that polarisation's ε₁ rises through zero and ε₂, with the free electrons' part, is 3.7. With such a loss a zero counts only if its width is under a fifth of its energy, and this one's width is 0.23 eV, which depends on the assumed damping. By axis, the lowest plasmons are: 1.15 eV across c and none under 8 eV (a zero at 0.12 eV is too damped) along c.", "Up to 8 eV, the mean ε₂ of the transitions between bands has local peaks of 11 at 3.4 eV and 12 at 4.9 eV. For light polarised across c, the ε₂ of the transitions between bands is already over 1 at 0.3 eV, the lowest energy that is looked at, so no onset is given. It is over 1 at the plasmon, so no clear window, in which it would stay under 1, opens there.", "At 633 nm, depending on the polarisation, it reflects 31% across c and 26% along c, a contrast of 5 points.", "Between 0.5 and 5 eV, a small sphere of it in water absorbs with its most prominent peak at 1.12 eV, where its cross-section for each volume is 16 μm² per μm³ and ε is −1.2 + 4.4i for the polarisation that absorbs most. By 5 eV that cross-section has risen further, to 32. The sphere's plasmon needs ε₁ near −3.5 and a small ε₂.", "From 0.78 eV to 1.15 eV, ε₁ is negative for one polarisation and positive for another, and that is the widest of several such stretches. But to count as hyperbolic it has to be larger in size than ε₂ in both, and no such range is 0.05 eV wide. Within that stretch it comes nearest at 1.04 eV, where ε is −3.2 + 7.5i across c and 7.4 + 5.7i along c."]}, "run_times": {"this_property": ["r²SCAN single point with independent-particle optics (26 atoms, 196 k-points, 394 bands, k·p interpolation between the k-points): 3.8 min on 16 vCPUs (Intel Xeon)."]}}